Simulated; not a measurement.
{"formula": "VMoO5", "space_group": "Cm", "property": "effective masses", "method": {"name": "r²SCAN+U+rVV10 without spin–orbit coupling or phonons, as the bare bands' conductivity masses, averaged over each edge's carriers at 300 K", "program": "The DFT code and BoltzTraP2 26.3.1"}, "notes": ["A carrier's mass is the harmonic mean over directions.", "The distance to the next band is the least at one k-point, among the states within 0.1 eV of the edge.", "A density-of-states mass is that of one band with both spins which would hold as many carriers.", "The moments are held in their order, which a real crystal may have lost at 300 K. Another order, even of nearly the same energy, can halve or double a heavy mass.", "These masses can depend strongly on the U, and with the same U two codes differed by a quarter in one of our tests. Real carriers in such a crystal may hop as small polarons, which are left out.", "Coordinates of k are in the reciprocal axes of the conventional cell.", "The remaining notes are on the crystal's structure and ground state.", "r²SCAN+U+rVV10 can choose the wrong magnetic order, or give one to a crystal that really has none.", "A U can give moments to a compound with one d electron that really has none, as it does the metal SrVO₃, and VO₂, whose ions really pair."], "caution": "Some of these results are doubtful; see the notes after them.", "values": {"electron_mass_mₑ": 6.8, "electron_masses_by_direction_mₑ": {"along b": 4.3, "at 31° from c": 7.4, "at 13° from [10−1]": 12}, "electron_density_of_states_mass_mₑ": 6.6, "effective_density_of_conduction_states_at_300_K_per_cm3": 4.2e+20, "conduction_bottom_at": "near k = (0, 0.45, 0)", "distance_to_the_next_conduction_band_of_its_spin_eV": 0.28, "distance_to_the_conduction_bottom_of_the_other_spin_eV": 0.3, "hole_mass_mₑ": 2.8, "hole_masses_by_direction_mₑ": {"along b": 1.7, "normal to the bc plane": 2.4, "along c": 19}, "hole_density_of_states_mass_mₑ": 4.0, "effective_density_of_valence_states_at_300_K_per_cm3": 2e+20, "valence_top_at": "near k = (0, 0.47, 0.5)", "distance_to_the_next_valence_band_of_its_spin_eV": 1.47, "distance_to_the_valence_top_of_the_other_spin_eV": 1.59}, "structure": {"cell": {"a": 11.805, "b": 3.73, "c": 4.093, "beta": 89.12}, "sites": [["V", "2a", 0, 0, 0], ["Mo", "2a", 0.2999, 0, 0.7916], ["O", "2a", -0.0022, 0, 0.3886], ["O", "2a", 0.1445, 0, 0.897], ["O", "2a", 0.2958, 0, 0.3782], ["O", "2a", 0.4657, 0, 0.9024], ["O", "2a", 0.8312, 0, 0.8999]], "relaxed_in": "r²SCAN+U+rVV10 (U = 1 eV on V and 2.7 eV on Mo)", "starting_structure": "a calculated one from the Materials Project"}, "ground_state": {"method": "r²SCAN+U+rVV10", "program": "dft", "energy_above_hull_meV_per_atom": 42, "magnetic_order": "ferromagnetic", "kind_of_order_is_decided_in_this_method": false}, "notes_on_the_results": {"notes": ["HSE06 puts the conduction bottom at Γ, so the electrons' masses may differ from these.", "The remaining notes are on the crystal's structure and ground state.", "The crystal's strongest bonds, judged by their lengths, formed layers before its relaxation, and now form a three-dimensional network.", "The crystal lies 42 meV per atom above another structure of this formula, one from our own calculations in space group P4/n.", "Another structure of this formula, one from the Materials Project in space group P4/n, lies 21 meV per atom below the crystal.", "The magnetic order is undecided, since the lowest states are too close to rank with confidence.", "The gap depends on the order: in r²SCAN+U+rVV10 and on the same k-points, another state, with opposed spins and no net moment, has a gap that is 0.09 eV wider.", "The gap in r²SCAN+U+rVV10 may be too narrow, but a U on Mo or W can also open a gap in a crystal that is really a metal."], "on_the_method": {"known_error": "We have no test on magnets or on bands as narrow as its electrons', whose masses depend strongly on the functional and the U, and whose real carriers often hop as small polarons."}}, "run_times": {"this_property": ["r²SCAN+U+rVV10 single point with band energies, 6 runs (7 atoms, 576 k-points, spin-polarised): from 14 s (bands at 1 k-point) to 25 s (bands at 320 k-points) on 16 vCPUs (AMD EPYC), summing to 2.1 min.", "BoltzTraP2, band interpolation and Boltzmann transport (7 atoms, 4 bands, 672 irreducible k-points): 15 s on 4 vCPUs (AMD EPYC).", "Together these used 35 vCPU-minutes."]}}